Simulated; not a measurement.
{"property": "hyperfine couplings of a paramagnetic defect, as ESR and ENDOR would see them", "host": "monoclinic ZrO₂", "formula": "ZrO2", "defect": "Ge on a site of Zr next to La on a site of Zr", "symbol": "Ge_Zr–La_Zr", "charge": 0, "spin_S": "1/2", "method": "Every coupling is calculated by DFT, and not measured, in the plane-wave PAW program VASP 6.6.1 (a patched build), with the tensors as in Szász, Hornos, Marsman and Gali (Phys. Rev. B 88, 075202). Each is under its method's name: the screened hybrid HSE06; DD-PBE0, an unscreened hybrid with a share of 1/ε∞ = 0.206 of exact exchange (with ε∞ from r²SCAN in our DFT code); the meta-GGA r²SCAN; or the GGA PBEsol. With less exact exchange a trapped carrier tends to spread further. The cell has 144 sites, on r²SCAN's lattice from our DFT code, with the Γ point alone, a cutoff of 400 eV and the PAW files Ge_d_GW, La_GW, O and Zr_sv_GW. The starting structure and the spin came from an earlier search over sites, shapes and spins, in r²SCAN and HSE06 in our DFT code. HSE06 relaxed it at that spin, aiming at forces under 0.05 eV/Å. Each method was then made self-consistent at that one structure and spin, from HSE06's orbitals. The contact term includes VASP's perturbative term for the core's polarisation at O, which VASP finds with a GGA's potential in every method. It leaves out the frozen core's polarisation at Ge, La and Zr. No quadrupole coupling is given for La, as the field gradient there depends too much on the PAW file or on spin–orbit coupling. The calculation is scalar-relativistic, with no spin–orbit coupling, and so has no g shift and no orbital term. It has no vibrations either. Nuclear spins, moments and abundances are from EasySpin's table, after Stone (IAEA INDC(NDS)-0658 and 0650).", "lab_check": "For nuclei other than transition-metal guests' own, the method passed its check against 73 measured couplings of 45 centres: HSE06's median error in a coupling's size was 7%, with 65 within 30%. DD-PBE0's was 7%, r²SCAN's 10% and PBEsol's 19%. HSE06's median error in 16 measured quadrupole couplings' sizes was 8%, and 58 of 71 centres had the point group of their source's model. Signs weren't checked, and many of the measured values were read from abstracts or from others' tables. Another 8 measured centres have no finished calculation.", "known_error": "In tests in HSE06 on a few centres, the largest coupling of the atom with the most spin changed by up to 7% in a cell twice as large (5 centres, in SiC, AlN, Si₃N₄ and HfO₂), by up to 3% with a higher cutoff and finer grids (9 centres), and by under 1% when relaxed further (10). In the first two of those tests, weaker couplings changed by up to 11% and 6%. All of those were at the Γ point. For five more centres in smaller cells of InGaZnO₄, In₂O₃ and ZnO, three of them at a mean-value point, the higher cutoff and finer grids changed none by over 4%. In narrower gaps the spin reaches further, and the errors are larger: for Se⁺ in Si, in PBEsol, 512 sites on a mesh changed the nearest Si's coupling by about 20%, and a weaker one by over a factor of two. Each PAW file was tested on a few small radicals or free ions, against all-electron X2C in PySCF in the same functional, with the coupling's operator by our own code. Each isotope below has VASP's error in a for the worst test with s-like spin, and for the worst with pure p or d spin, whose a comes from polarisation alone, where there was such a test. Those errors are percentages of the all-electron HSE06 value, and a positive one lies on the side away from zero. With p or d spin, much of r²SCAN's and PBEsol's difference from HSE06 in a is this error in the core's treatment, so b and the atoms' spins compare the functionals more fairly. The field gradients weren't tested in that way. Quadrupole couplings of B, Zn, Ga, Ge and In may be somewhat off. Searching 61 defects again, with three times the random moves, found a lower state at 7 of their 183 stable charges (4%).", "definitions": "Couplings are for H = S·A·I, with the state's whole spin S, and include the sign of the isotope's magnetic moment. The isotropic part a is the contact term. The axial part b is half of the dipolar principal value of largest size, so an axial tensor has a + 2b along its axis and a − b across it. At g = 2, 28.0 MHz splits a line by 1 mT. Vzz is the electric field gradient's principal value of largest size, and η is |Vxx − Vyy|/|Vzz|. In the methods other than HSE06, b and Vzz are from the principal values whose axes lie nearest to HSE06's. An atom's spin is the net spin, in electrons, of all the space that is nearer to it than to any other atom, so a vacancy's is shared among its neighbours. The parts by angular momentum are those within its PAW sphere, which misses much of a diffuse orbital and can take in some of a neighbour's. Places are in Å from the defect's middle. They and the axes are in the Cartesian frame of the primitive cell below. A small v is a vacancy.", "notes": ["The search met a lower state, at this charge or another, in which the host had rearranged further or another defect had formed. That state wasn't taken as a start.", "A small a of Zr is rough, and wasn't used in finding the point group. The couplings were calculated with VASP's fine grid doubled. "], "structure_in_HSE06": {"in_words": "One Ge lies 0.32 Å from a 7-fold site of Zr, with 6 O at 1.87 to 2.03 Å. One La lies 0.31 Å from a 7-fold site of Zr, with 7 O at 2.24 to 2.52 Å. Those two atoms are 3.81 Å apart.", "atoms_as_element_x_y_z_spin": ["Ge 1.34 1.32 -0.29 0.00", "La -1.34 -1.32 0.29 0.01", "O -0.31 2.19 -0.36 0.00", "O 0.80 -0.10 0.80 0.41", "O 2.35 2.63 -1.30 0.00", "O 2.07 2.34 1.19 0.00", "O 0.54 0.42 -1.81 0.00", "O 2.84 0.12 -0.94 0.00", "O -0.32 -3.18 -0.42 0.00", "O -2.37 0.15 -1.17 0.00", "O -0.68 -2.18 2.39 0.00", "O -2.76 0.18 1.63 0.00", "O -2.72 -2.58 -1.36 0.00", "O -3.14 -2.64 1.42 0.00", "O 2.68 -0.17 1.83 0.56"]}, "spin_on_all_atoms_by_element": {"HSE06": {"Ge": 0.0, "La": 0.01, "O": 1.03, "Zr": -0.03}, "DD-PBE0": {"Ge": 0.0, "La": 0.01, "O": 1.02, "Zr": -0.03}, "r²SCAN": {"Ge": 0.0, "La": 0.01, "O": 1.02, "Zr": -0.03}, "PBEsol": {"Ge": 0.0, "La": 0.01, "O": 1.01, "Zr": -0.02}}, "isotopes": {"¹³⁹La": {"I": "7/2", "γ/2π_MHz/T": 6.061, "Q_barn": 0.2, "natural_abundance_percent": 99.91, "tests_on_radicals": {"with pure d spin": "none", "with s-like spin": {"all_electron_a_in_HSE06_MHz": 2920, "VASP's_error_percent": {"HSE06": -8, "r²SCAN": -11, "PBEsol": -17}}, "VASP's_error_in_b_in_HSE06_percent": -2}}, "⁷³Ge": {"I": "9/2", "γ/2π_MHz/T": -1.49, "Q_barn": -0.19, "natural_abundance_percent": 7.73, "tests_on_radicals": {"with s-like spin": {"all_electron_a_in_HSE06_MHz": -209, "VASP's_error_percent": {"HSE06": -3, "r²SCAN": -4, "PBEsol": 0}}, "with pure p spin": {"all_electron_a_in_HSE06_MHz": -60.2, "VASP's_error_percent": {"HSE06": -12, "r²SCAN": -18, "PBEsol": 1}}, "VASP's_error_in_b_in_HSE06_percent": -1}}, "¹⁷O": {"I": "5/2", "γ/2π_MHz/T": -5.774, "Q_barn": -0.0256, "natural_abundance_percent": 0.038, "tests_on_radicals": {"with s-like spin": {"all_electron_a_in_HSE06_MHz": -275, "VASP's_error_percent": {"HSE06": 3, "r²SCAN": 15, "PBEsol": 6}}, "with pure p spin": {"all_electron_a_in_HSE06_MHz": -58.8, "VASP's_error_percent": {"HSE06": 5, "r²SCAN": 69, "PBEsol": 19}}, "VASP's_error_in_b_in_HSE06_percent": 2}}, "⁹¹Zr": {"I": "5/2", "γ/2π_MHz/T": -3.975, "Q_barn": -0.176, "natural_abundance_percent": 11.22, "tests_on_radicals": {"with pure d spin": {"all_electron_a_in_HSE06_MHz": 241, "VASP's_error_percent": {"HSE06": 16, "r²SCAN": 58}}, "with s-like spin": {"all_electron_a_in_HSE06_MHz": -255, "VASP's_error_percent": {"HSE06": -12, "r²SCAN": -9, "PBEsol": -10}}, "VASP's_error_in_b_in_HSE06_percent": 0}}}, "about_the_shells": "No symmetry was imposed on the runs. The approximate point group has those of the crystal's operations that keep the nearby atoms within 0.07 Å (0.2 Å in a flexible network, if its bonds match), and the main spins and their couplings within 15%, in HSE06 or on a mesh if one was run. Spins and tensors are averaged over it, since the supercell and its k-point often have less symmetry than the defect. Where they split like nuclei by more than that, the group found is too low. A shell is the nuclei of one element that lie about as far from the defect's middle and whose principal values match within about 5% of the largest, by symmetry or by chance. Its values are their mean, and its place, neighbours and axis are those of one of them. Only the defect's own atoms, those with the most spin and the most strongly coupled are given, and none that lies nearly as close to the defect's image in the next cell. The values are for one frozen structure, whose spin can be gathered on fewer atoms than ESR finds. A real centre that hops or tunnels between like distortions shows their average, and one on another of the host's sites may differ.", "approximate_point_group": "C1", "shells": [{"nucleus": "¹³⁹La", "count": 1, "role": "the defect's own", "place_Å": "-1.34 -1.32 0.29", "from_the_nearest_atom_with_the_most_spin_Å": 4.46, "neighbours": "7 O at 2.24 to 2.52 Å", "spin_on_each_atom": {"HSE06": 0.009, "DD-PBE0": 0.009, "r²SCAN": 0.01, "PBEsol": 0.012}, "spin_in_its_sphere_in_HSE06": {"s": 0.001, "p": 0.006, "d": 0.001, "f": 0.001}, "isotropic_a_MHz": {"HSE06": 55.6, "DD-PBE0": 56.6, "r²SCAN": 66.9, "PBEsol": 55.5}, "axial_b_MHz": {"HSE06": 14.8, "DD-PBE0": 15.2, "r²SCAN": 16.6, "PBEsol": 18.3}, "principal_values_in_HSE06_MHz": [85.2, 41.0, 40.6], "axis_of_b_in_HSE06": "0.78 0.59 0.21"}, {"nucleus": "⁷³Ge", "count": 1, "role": "the defect's own", "place_Å": "1.34 1.32 -0.29", "from_the_nearest_atom_with_the_most_spin_Å": 2.92, "neighbours": "6 O at 1.87 to 2.03 Å", "spin_on_each_atom": {"HSE06": -0.004, "DD-PBE0": -0.004, "r²SCAN": -0.004, "PBEsol": -0.003}, "spin_in_its_sphere_in_HSE06": {"s": -0.002, "p": -0.004}, "isotropic_a_MHz": {"HSE06": 5.09, "DD-PBE0": 4.86, "r²SCAN": 5.36, "PBEsol": 4.83}, "axial_b_MHz": {"HSE06": 0.18, "DD-PBE0": 0.16, "r²SCAN": 0.19, "PBEsol": 0.12}, "principal_values_in_HSE06_MHz": [5.44, 4.99, 4.84], "axis_of_b_in_HSE06": "0.44 0.70 -0.57", "quadrupole_coupling_eQVzz/h_MHz": {"HSE06": 5.79, "DD-PBE0": 5.68, "r²SCAN": 5.61, "PBEsol": 5.59}, "η_in_HSE06": 0.51}, {"nucleus": "¹⁷O", "count": 1, "role": "the one with the most spin in HSE06", "place_Å": "2.68 -0.17 1.83", "neighbours": "3 Zr at 2.13 to 2.18 Å and 1 O at 2.15 Å", "spin_on_each_atom": {"HSE06": 0.556, "DD-PBE0": 0.545, "r²SCAN": 0.524, "PBEsol": 0.477}, "spin_in_its_sphere_in_HSE06": {"s": 0.012, "p": 0.476}, "isotropic_a_MHz": {"HSE06": -66.9, "DD-PBE0": -61.8, "r²SCAN": -92.1, "PBEsol": -43.4}, "core's_part_of_a_in_HSE06_MHz": 77.6, "axial_b_MHz": {"HSE06": -90.2, "DD-PBE0": -88.5, "r²SCAN": -85.3, "PBEsol": -75.4}, "principal_values_in_HSE06_MHz": [-247, 23.4, 23.2], "axis_of_b_in_HSE06": "0.77 -0.24 0.59", "quadrupole_coupling_eQVzz/h_MHz": {"HSE06": -8.23, "DD-PBE0": -8.03, "r²SCAN": -7.51, "PBEsol": -6.45}, "η_in_HSE06": 0.16}, {"nucleus": "¹⁷O", "count": 1, "place_Å": "0.80 -0.10 0.80", "from_the_nearest_atom_with_the_most_spin_Å": 2.15, "neighbours": "1 Ge at 1.87 Å, 1 O at 2.15 Å, 1 Zr at 2.17 Å and 1 La at 2.52 Å", "spin_on_each_atom": {"HSE06": 0.409, "DD-PBE0": 0.409, "r²SCAN": 0.403, "PBEsol": 0.39}, "spin_in_its_sphere_in_HSE06": {"s": 0.01, "p": 0.352}, "isotropic_a_MHz": {"HSE06": -63.0, "DD-PBE0": -58.4, "r²SCAN": -78.0, "PBEsol": -41.1}, "core's_part_of_a_in_HSE06_MHz": 57.8, "axial_b_MHz": {"HSE06": -67.0, "DD-PBE0": -66.8, "r²SCAN": -65.7, "PBEsol": -61.0}, "principal_values_in_HSE06_MHz": [-197, 4.48, 3.47], "axis_of_b_in_HSE06": "0.91 -0.03 0.42", "quadrupole_coupling_eQVzz/h_MHz": {"HSE06": 7.25, "DD-PBE0": 7.2, "r²SCAN": 6.88, "PBEsol": 6.67}, "η_in_HSE06": 0.34}, {"nucleus": "⁹¹Zr", "count": 1, "place_Å": "0.97 -1.07 2.73", "from_the_nearest_atom_with_the_most_spin_Å": 2.13, "neighbours": "7 O at 2.02 to 2.37 Å", "spin_on_each_atom": {"HSE06": -0.018, "DD-PBE0": -0.017, "r²SCAN": -0.016, "PBEsol": -0.012}, "spin_in_its_sphere_in_HSE06": {"s": -0.003, "p": -0.001, "d": -0.013}, "isotropic_a_MHz": {"HSE06": 13.7, "DD-PBE0": 12.5, "r²SCAN": 11.5, "PBEsol": 9.15}, "axial_b_MHz": {"HSE06": -0.73, "DD-PBE0": -0.69, "r²SCAN": -0.68, "PBEsol": -0.63}, "principal_values_in_HSE06_MHz": [14.9, 13.9, 12.3], "axis_of_b_in_HSE06": "0.10 0.57 0.82", "quadrupole_coupling_eQVzz/h_MHz": {"HSE06": -42.1, "DD-PBE0": -42.2, "r²SCAN": -41.6, "PBEsol": -42.1}, "η_in_HSE06": 0.59}, {"nucleus": "¹⁷O", "count": 1, "place_Å": "4.87 0.41 3.30", "from_the_nearest_atom_with_the_most_spin_Å": 2.7, "neighbours": "3 Zr at 2.06 to 2.14 Å", "spin_on_each_atom": {"HSE06": 0.02, "DD-PBE0": 0.021, "r²SCAN": 0.025, "PBEsol": 0.031}, "spin_in_its_sphere_in_HSE06": {"s": 0.001, "p": 0.018}, "isotropic_a_MHz": {"HSE06": -4.87, "DD-PBE0": -4.65, "r²SCAN": -6.1, "PBEsol": -3.58}, "core's_part_of_a_in_HSE06_MHz": 2.93, "axial_b_MHz": {"HSE06": -3.72, "DD-PBE0": -3.85, "r²SCAN": -4.51, "PBEsol": -5.02}, "principal_values_in_HSE06_MHz": [-12.3, -1.23, -1.07], "axis_of_b_in_HSE06": "0.77 0.45 0.45", "quadrupole_coupling_eQVzz/h_MHz": {"HSE06": -0.6, "DD-PBE0": -0.56, "r²SCAN": -0.42, "PBEsol": -0.37}, "η_in_HSE06": 0.48}, {"nucleus": "¹⁷O", "count": 1, "place_Å": "4.39 -2.23 2.23", "from_the_nearest_atom_with_the_most_spin_Å": 2.7, "neighbours": "3 Zr at 2.05 to 2.17 Å", "spin_on_each_atom": {"HSE06": 0.017, "DD-PBE0": 0.018, "r²SCAN": 0.022, "PBEsol": 0.027}, "spin_in_its_sphere_in_HSE06": {"s": 0.001, "p": 0.015}, "isotropic_a_MHz": {"HSE06": -3.1, "DD-PBE0": -2.95, "r²SCAN": -4.23, "PBEsol": -2.38}, "core's_part_of_a_in_HSE06_MHz": 2.54, "axial_b_MHz": {"HSE06": -3.25, "DD-PBE0": -3.38, "r²SCAN": -4.01, "PBEsol": -4.46}, "principal_values_in_HSE06_MHz": [-9.6, 0.19, 0.13], "axis_of_b_in_HSE06": "-0.63 0.77 -0.02", "quadrupole_coupling_eQVzz/h_MHz": {"HSE06": -0.63, "DD-PBE0": -0.6, "r²SCAN": -0.49, "PBEsol": -0.48}, "η_in_HSE06": 0.89}, {"nucleus": "⁹¹Zr", "count": 1, "place_Å": "3.56 -1.51 0.36", "from_the_nearest_atom_with_the_most_spin_Å": 2.18, "neighbours": "7 O at 2.06 to 2.21 Å", "spin_on_each_atom": {"HSE06": -0.007, "DD-PBE0": -0.006, "r²SCAN": -0.006, "PBEsol": -0.005}, "spin_in_its_sphere_in_HSE06": {"s": -0.001, "p": -0.001, "d": -0.005}, "isotropic_a_MHz": {"HSE06": 6.37, "DD-PBE0": 6.82, "r²SCAN": 6.1, "PBEsol": 5.59}, "axial_b_MHz": {"HSE06": 0.35, "DD-PBE0": 0.32, "r²SCAN": 0.35, "PBEsol": 0.27}, "principal_values_in_HSE06_MHz": [7.08, 6.25, 5.79], "axis_of_b_in_HSE06": "-0.29 0.77 0.56", "quadrupole_coupling_eQVzz/h_MHz": {"HSE06": -25.7, "DD-PBE0": -25.8, "r²SCAN": -25.9, "PBEsol": -25.9}, "η_in_HSE06": 0.73}], "agreement_between_methods": {"about": "Each is against HSE06. The overlap is 1 − Σ|s − s′|/Σ(|s| + |s′|) over all atoms, and is 1 where their spins are the same. The counts and the mean are over the shells above that have a principal value of 5 MHz or more in HSE06, and the mean is of the changes' sizes, in the principal value whose axis lies nearest to that of HSE06's largest. DD-PBE0 has nearly HSE06's share of exact exchange in this host, so their agreement is little test.", "DD-PBE0": {"overlap_of_the_atoms'_spins": 0.99, "shells_with_the_same_sign_of_a": "8 of 8", "same_strongest_shell": true, "mean_change_in_the_largest_principal_value_percent": 4}, "r²SCAN": {"overlap_of_the_atoms'_spins": 0.97, "shells_with_the_same_sign_of_a": "8 of 8", "same_strongest_shell": true, "mean_change_in_the_largest_principal_value_percent": 13}, "PBEsol": {"overlap_of_the_atoms'_spins": 0.91, "shells_with_the_same_sign_of_a": "8 of 8", "same_strongest_shell": true, "mean_change_in_the_largest_principal_value_percent": 16}}, "host_crystal": {"space_group": "P2_1/c", "primitive_cell_Å": ["5.1534 0.0000 -0.0098", "0.0000 5.2249 0.0000", "-0.8617 0.0000 5.2606"], "supercell_matrix": [[-1, -2, -1], [1, -2, 1], [-2, 1, 1]], "nearest_image_Å": 12.5}, "run_times": ["a rough start in PBEsol or PBEsol+U, an HSE06 relaxation, and the couplings in HSE06 and then in the three other methods, in VASP (144 atoms): 10,109 s on 16 vCPUs (AMD EPYC)."]}